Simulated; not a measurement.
{"material": "amorphous Sb₄₈Ge₂₂Te₃₀", "family": "selector and phase-change alloys", "design": {"base": "Sb", "second": "Te", "second_percent": 30, "third": "Ge", "third_percent": 22, "fourth": null, "fourth_percent": 0}, "nominal_atomic_percent": {"Ge": 22.0, "Sb": 48.0, "Te": 30.0}, "method": "A learned potential (a NEP) cooled 6 melts of about 100 atoms (starting temperature 1200 K) at 0.7 to 2.1 K/ps, under 0.3 GPa, and another, PET-MAD, annealed them. r²SCAN+rVV10 then relaxed each glass's atoms and volume at 0 K. The melts were cooled under a load, which was chosen to bring six trial glasses near their measured densities. So fast a quench leaves more disorder than a real glass has, and the composition may really crystallise or unmix. The cells were relaxed in r²SCAN+rVV10 at one k-point, without spin, first by VASP and then more tightly by our DFT code, which moved a cell's atoms by up to 0.88 Å. The density, the neighbours, the spectrum and HSE06's levels are our DFT code's, of the cells as it left them. The moduli, the formation energy and any dielectric constant are VASP's, of the cells as VASP had left them. A cell counts as relaxed if no force is over 0.15 eV/Å. A learned potential proposes how the ions follow a strain or a field, and directions in which it slides are pinned. That can leave one cell's modulus a fifth too high. The moduli are Voigt's averages, an upper bound. Neighbours are counted within 0.4 Å of the sum of their covalent radii but not across four-membered rings, and their means are over the atoms. The mean bond length averages each kind of bond's median. The formation energy is from the elements' crystals and molecules, whose runs had their own cutoff and k-meshes, with no correction. The electrons' responses are plain r²SCAN's. The spectrum is our DFT code's, of independent electrons on a 2×2×2 mesh, with the empty bands raised by HSE06's shift. Tauc's line is fitted where α is 100,000 to 400,000 per cm. The index is at 1550 nm, from that spectrum alone. The index leaves out the defects' absorption, below the Tauc gap or under 0.25 eV in r²SCAN. A nearly gapless cell's index can be a fifth from the others'. The gap between a cell's HSE06 levels is left out where its gap at Γ in r²SCAN+rVV10 is under 0.25 eV, as such a cell may have a lower state with spin. In plain r²SCAN the mean gap of the cells whose HSE06 gaps are given is 0.36 eV at Γ, but 0.04 eV on the spectrum's mesh, so a gap at Γ can overstate a cell's band gap.", "check_against_measurements": {"summary": "Against measurements on chalcogenide films and glasses, this method's mean error, and its root-mean-square error in a change, were: density 3% low and 4% (32 cases, and 1 with no value); Young's modulus 14% low and 20% (32 cases); index 7% high and 11% (18 cases); dielectric constant κ 4% high and 24% (8 cases, and 2 with no value); Tauc gap 22% low and 29% (27 cases). Over amorphous materials of all sorts, they were 1% high and 2% for 50 bond lengths, and 1% high and 13% for 53 coordination numbers. Between like materials the Tauc gap did no better than predicting no change. There were too few cases to judge dielectric constant κ. No formation energy or thermal conductivity was compared. The check didn't have our DFT code's relaxation, spectra and levels, so the errors with those are untested.", "properties": {"density": {"bar": "met", "least_change_taken_as_resolved": "10%"}, "Young's modulus": {"bar": "missed, with an error in a change of 20%, against a bar of 13% and 44% for predicting no change", "least_change_taken_as_resolved": "22%"}, "refractive index": {"bar": "missed, with an error in a change of 11%, against a bar of 3.5% and 22% for predicting no change", "least_change_taken_as_resolved": "13%"}, "mean bond length": {"bar": "missed, with an error in a change of 2.7% among films, against a bar of 2% and 22% for predicting no change", "least_change_taken_as_resolved": "4%"}, "mean coordination number": {"bar": "missed, with an error in a change of 13% (15% among films), against a bar of 10% and 69% for predicting no change", "least_change_taken_as_resolved": "17%"}}, "failed": {"Tauc gap, between like materials": "an error in a change of 29%, against a bar of 9% and 24% for predicting no change"}}, "density_g_per_cm3": {"mean": 5.876, "standard_error": 0.035, "cells": 6}, "youngs_modulus_gpa": null, "refractive_index": {"mean": 5.379, "standard_error": 0.11, "cells": 6}, "tauc_gap_ev": {"mean": 0.22, "standard_error": 0.073, "cells": 6}, "mean_coordination": {"mean": 3.003, "standard_error": 0.016, "cells": 6}, "mean_bond_length_angstrom": {"mean": 2.777, "standard_error": 0.004, "cells": 6}, "formation_energy_ev_per_atom": {"mean": 0.091, "standard_error": 0.003, "cells": 6}, "reuss_lower_bound_on_youngs_modulus_gpa": null, "neighbours": {"Ge": {"Ge": {"number": 0.985, "median_distance_angstrom": 2.498}, "Sb": {"number": 1.553, "median_distance_angstrom": 2.696}, "Te": {"number": 1.288, "median_distance_angstrom": 2.669}}, "Sb": {"Ge": {"number": 0.712, "median_distance_angstrom": 2.696}, "Sb": {"number": 1.701, "median_distance_angstrom": 2.913}, "Te": {"number": 0.743, "median_distance_angstrom": 2.87}}, "Te": {"Ge": {"number": 0.944, "median_distance_angstrom": 2.669}, "Sb": {"number": 1.189, "median_distance_angstrom": 2.87}, "Te": {"number": 0.022, "median_distance_angstrom": 2.833}}}, "spectrum": {"note": "Near and below the gap it includes the defect states that so fast a quench leaves. There one cell's transition can dominate, and so coarse a mesh can exaggerate it. Points that those lowest transitions dominate are left out.", "photon_energy_ev": [0.7, 1.2, 1.7, 2.2, 2.7, 3.2], "epsilon_2": [16.679, 19.116, 22.236, 23.002, 22.139, 19.224]}, "each_cells_hse06_gap_between_levels_at_gamma_ev": [0.567, 0.511, 0.489, 0.496, null, null], "hse06_shift_of_the_spectrum_ev": 0.196, "each_cells_refractive_index": [5.211, 5.833, 5.3, 5.488, 5.383, 5.066], "notes_on_the_results": {"why_null": "Values of youngs_modulus_gpa and reuss_lower_bound_on_youngs_modulus_gpa that aren't known to be sound are left out.", "remarks": ["2 of the 6 melts showed Bragg peaks at first, and ended amorphous only when cooled again, faster.", "Cell 1 gave no response to a field. The electrons didn't reach self-consistency.", "Cell 2 gave no response to a field. As VASP had left it, its gap in r²SCAN is under 0.25 eV, which is too narrow for a finite field.", "Cell 3 gave no response to a field. As VASP had left it, its gap in r²SCAN is under 0.25 eV, which is too narrow for a finite field.", "Cell 4 gave no response to a field. As VASP had left it, its gap in r²SCAN is under 0.25 eV, which is too narrow for a finite field.", "HSE06's highest filled and lowest empty levels at Γ may be a defect's.", "HSE06's shift is how much further apart it puts the six levels on each side of the gap, on average, than r²SCAN does.", "Tauc's line is fitted to the cells' mean r²SCAN spectrum of independent electrons, raised by HSE06's shift, where α is 100,000 to 400,000 cm⁻¹.", "The cells that have a spectrum have a mean density of 5.876 g/cm³.", "These cells' mean spectrum absorbs at the index's wavelength (α is about 100,000 cm⁻¹), so that figure is the real part."]}, "run_times": ["melt and quench on a learned NEP in LAMMPS, and an anneal on PET-MAD-S 1.6, 6 runs (100 atoms): 1,079 to 1,379 s each on 4 vCPUs (AMD EPYC).", "r²SCAN+rVV10 relaxation in our DFT code, 6 runs (100 atoms): 69 to 181 s each on 8 vCPUs (AMD EPYC).", "r²SCAN optical spectrum and HSE06 levels in our DFT code, 6 runs (100 atoms): 110 to 136 s each on 16 vCPUs (AMD EPYC)."]}